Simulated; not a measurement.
{"formula": "Sr2Au2AsP", "space_group": "P-6m2", "property": "relaxed structure and formation energy", "method": {"name": "r²SCAN", "program": "dft", "known_error": "On compounds other than oxides and halides in our tests, it missed measured formation enthalpies by 0.06 eV per atom and volumes by 1.6% on average. Its competing phases and elements may have used any of our builds. Put on one zero, their energies agreed within 0.13 meV per atom in nine of ten, but about one magnetic run in fifty ended in another state."}, "notes": ["A learned potential took the relaxation's first steps, and DFT finished it. No distortion of lower symmetry was looked for, except any that an order of spins or orbitals brings, so the crystal may be unstable against one.", "The values with spin–orbit coupling rest on a further run, with no atom moved. All the others leave it out.", "The hull is built from a list of measured and predicted phases of these elements, in the same method. Most of those were relaxed by a learned potential and then loosely by DFT, which in a few left the potential's cell as it was.", "In our tests the cohesive energies of 22 transition metals missed by 0.4 eV per atom on average, and a compound carries its elements' errors in proportion.", "A label such as Au1 counts that element's sites, in the structure's order.", "Our list of phases has no other structure of this formula, so none was compared."], "caution": "Some of these results are doubtful; see the notes after them.", "structure": {"cell": {"a": 4.421, "c": 8.501}, "sites": [["Sr", "2g", 0, 0, 0.2456], ["Au", "1c", "1/3", "2/3", 0], ["Au", "1f", "2/3", "1/3", 0.5], ["As", "1d", "1/3", "2/3", 0.5], ["P", "1e", "2/3", "1/3", 0]], "relaxed_in": "r²SCAN", "before_relaxation": {"source": "a calculated one from the Open Quantum Materials Database", "space_group": "P-6m2", "cell": {"a": 4.456, "c": 8.562}, "sites": [["Sr", "2g", 0, 0, 0.2461], ["Au", "1c", "1/3", "2/3", 0], ["Au", "1f", "2/3", "1/3", 0.5], ["As", "1d", "1/3", "2/3", 0.5], ["P", "1e", "2/3", "1/3", 0]]}}, "values": {"formation_energy_eV_per_atom": -1.049, "energy_above_hull_meV_per_atom": 7, "cohesive_energy_eV_per_atom": 3.83, "band_gap_eV": 0.0, "states_at_fermi_level_per_eV_per_atom": 0.03, "unenhanced_sommerfeld_coefficient_mJ_per_K2_per_mol_of_atoms": 0.08, "density_g_per_cm3": 7.79, "volume_Å3_per_atom": 23.98, "magnetic_order": "none", "formation_energy_with_spin_orbit_eV_per_atom": -1.057, "band_gap_with_spin_orbit_eV": 0.0, "states_at_fermi_level_with_spin_orbit_per_eV_per_atom": 0.04, "dimensions_of_bonding": 3, "is_polar": false, "nearest_neighbours_Å": {"Au–As": 2.55, "Au–P": 2.55, "Sr–P": 3.3}, "neighbours": {"Sr": "3 P at 3.30 Å, 6 Au (3 at 3.30 and 3 at 3.35 Å) and 3 As at 3.35 Å [SrP₃As₃ octahedron, angles 83 to 97°]", "Au1": "3 P at 2.55 Å and 6 Sr at 3.30 Å [AuP₃ trigonal plane]", "Au2": "3 As at 2.55 Å [AuAs₃ trigonal plane]", "As": "3 Au at 2.55 Å and 6 Sr at 3.35 Å", "P": "3 Au at 2.55 Å and 6 Sr at 3.30 Å"}, "lowest_mixture_of_other_formulas": [{"formula": "SrAuAs", "space_group": "P6_3/mmc", "share_of_atoms": 0.5, "formation_energy_eV_per_atom": -1.062, "structure_is_from": "the Materials Project"}, {"formula": "SrAuP", "space_group": "P6_3/mmc", "share_of_atoms": 0.5, "formation_energy_eV_per_atom": -1.051, "structure_is_from": "the Materials Project"}], "energy_above_that_mixture_meV_per_atom": 7}, "notes_on_the_results": {"notes": ["The states at the Fermi level are averaged over about 0.1 eV. Its bands overlap so little that this average may be what gives it most of them, so they and the Sommerfeld coefficient are only rough.", "Through its 3 As and 3 P, Sr shares faces with 2 Sr, edges with 6 Sr and 6 Au, and corners with 12 Sr (Sr–P/As–Sr 134 to 135°) and 6 Au. Through its 3 P, Au1 shares edges with 6 Sr, and corners with 6 Sr and 6 Au (Au–P–Au 120°). Through its 3 As, Au2 shares edges with 6 Sr, and corners with 6 Sr and 6 Au (Au–As–Au 120°).", "The formation energy is relative to fcc Sr (ferromagnetic in r²SCAN, unlike the real metal; the moments lower that metal by about 8 meV per Sr atom), fcc Au, black As (not its usual form) and black P (measured enthalpies usually start from red P or else from white P, which lies higher).", "No moments survive from a start with parallel spins.", "It has no gap, as the valence and conduction bands overlap, by at least 0.16 eV.", "With spin–orbit coupling it has no gap, as the valence and conduction bands overlap by at least 0.15 eV. Without it there is none, as they overlap by at least 0.16 eV. The two overlaps come from different k-points, so a change in them needn't all be the coupling's.", "Its bands, in r²SCAN, touch or overlap only slightly, and that functional can close a real gap."]}, "run_times": {"relaxation_and_ground_state": ["The learned potential PET-MAD, first guess at the structure, which DFT may not use (6 atoms): 11 s on 4 vCPUs (AMD EPYC).", "r²SCAN single point, 5 runs (6 atoms): from 6 s (108 k-points, light settings) to 13 s (600 k-points) on 4 vCPUs (AMD EPYC), summing to 47 s.", "r²SCAN relaxation (6 atoms, 196 k-points, 4 steps): 13 s on 4 vCPUs (Intel Xeon).", "r²SCAN single point with band energies, 3 runs (6 atoms, 196 k-points): from 12 s (bands at 19 k-points) to 22 s (bands at 92 k-points) on 4 vCPUs (AMD EPYC), summing to 46 s.", "r²SCAN single point with band energies (6 atoms, 196 k-points, bands at 415 k-points): 13 s on 16 vCPUs (AMD EPYC).", "r²SCAN single point with density of states (6 atoms, 196 k-points, 1,568-point k-mesh for the density of states): 20 s on 4 vCPUs (AMD EPYC).", "r²SCAN+SOC single point with density of states (6 atoms, 196 k-points, 1,568-point k-mesh for the density of states): 31 s on 16 vCPUs (AMD EPYC).", "r²SCAN+SOC single point with band energies (6 atoms, 196 k-points, bands at 12 k-points): 24 s on 4 vCPUs (AMD EPYC).", "Together these used 22 vCPU-minutes."]}}